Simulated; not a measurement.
{"formula": "La4YP5", "space_group": "I4/m", "property": "Bader charges", "method": {"name": "r²SCAN+rVV10, with Bader's analysis of the density", "program": "our DFT code", "known_error": "In our tests on over 100 crystals, our DFT code's and VASP's mean charges of an element differed by 0.01 e in the median, and by about 0.3 e at most, in perchlorates, where our DFT code's match a calculation with all the electrons."}, "notes": ["A Bader charge is not an oxidation state: in a salt it's usually smaller, and in an alloy it also counts how the atoms share the space.", "Our own script averages the atoms' charges, and gives any maximum of the density on a bond between two like atoms of a non-metal or metalloid to those atoms.", "Electrons between the atoms, as in an electride, count as an atom's unless the density has a maximum there."], "caution": "The crystal's structure or ground state is in some doubt; see the notes after the results.", "structure": {"cell": {"a": 9.446, "c": 5.986}, "sites": [["La", "8h", 0.201, 0.4014, 0], ["Y", "2a", 0, 0, 0], ["P", "2b", 0, 0, 0.5], ["P", "8h", 0.0972, 0.7076, 0]], "relaxed_in": "r²SCAN+rVV10", "starting_structure": "a calculated one from the Alexandria database"}, "values": {"mean_charges_e": {"La": 1.71, "Y": 1.88, "P": -1.74}, "mean_basin_volumes_Å3": {"La": 22.0, "Y": 16.2, "P": 32.6}}, "ground_state": {"method": "r²SCAN+rVV10", "program": "our DFT code", "energy_above_hull_meV_per_atom": 20, "magnetic_order": "none"}, "notes_on_the_results": {"notes": ["The remaining notes are on the crystal's structure and ground state.", "The ground state's bands, in r²SCAN+rVV10, touch or overlap only slightly, and that functional can close a real gap."]}, "run_times": {"this_property": ["Our DFT code, r²SCAN+rVV10 single point with Bader charges (10 atoms, 320 k-points): 13 s on 16 vCPUs (AMD EPYC)."]}}